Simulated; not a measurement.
{"formula": "Na3PS4", "space_group": "P-42_1c", "property": "relaxed structure and ground state", "method": {"name": "BEEF-vdW", "program": "VASP 6.6.1", "in_general": "The crystal is relaxed with density functional theory in VASP, a plane-wave PAW code, using BEEF-vdW, a nonlocal van der Waals functional that was trained on molecules, solids and surfaces, with spin. DFT starts from a learned potential's guess (PET-MAD or PET-OMat) where that lies near the starting structure, and from the starting structure too where the guess goes far. A few collinear magnetic orders are tried wherever a moment survives, and the relaxation keeps the starting symmetry unless such an order lowers it. All this is at 0 K, for perfectly ordered crystals, without zero-point energy, spin–orbit coupling or a Hubbard U. VASP gives the energies, forces and stresses, and our own optimiser moves the atoms and the cell, with the stress corrected for the finite cutoff."}, "values": {"volume_Å3_per_atom": 21.88, "density_g_per_cm3": 2.16, "formation_energy_eV_per_atom": -0.931, "band_gap_eV": 2.39, "least_direct_gap_eV": 2.39, "magnetic_order": "none"}, "structure": {"cell": {"a": 6.991, "c": 7.163}, "sites": [["Na", "2a", 0, 0, 0], ["Na", "4d", 0, 0.5, 0.0881], ["P", "2b", 0, 0, 0.5], ["S", "8e", 0.15, 0.191, 0.3354]], "relaxed_in": "BEEF-vdW", "starting_structure": "a measured one from the Crystallography Open Database", "before_relaxation": {"space_group": "P-42_1c", "cell": {"a": 6.959, "c": 7.083}, "sites": [["Na", "2a", 0, 0, 0], ["Na", "4d", 0, 0.5, 0.0719], ["P", "2b", 0, 0, 0.5], ["S", "8e", 0.1545, 0.1859, 0.3339]]}}, "measured": ["Measured at 300 K: a = 6.959 Å and c = 7.083 Å (Nishimura et al., Journal of Materials Chemistry A, 2017; COD 7229732). The relaxed volume is 2.1% larger. In the measured cell, the relaxed fractional coordinates put every atom within 0.12 Å of its measured place."], "notes_on_the_results": {"notes": ["Relaxed Na₃PS₄: space group P-42_1c, 16 atoms in the primitive cell, 21.88 Å³ per atom, 2.16 g/cm³", "Neighbours: Na1 has 8 S (4 at 2.94 and 4 at 3.47 Å) [NaS₈ triangular dodecahedron]. Na2 has 6 S (2 at 2.84, 2 at 2.98 and 2 at 3.01 Å). P has 4 S at 2.07 Å. S has 1 P at 2.07 Å and 5 Na (4 at 2.84 to 3.01 and 1 at 3.47 Å). The shortest Na–Na distance is 3.55 Å and Na–P 3.55 Å.", "Formation energy: −0.931 eV per atom, from bcc Na (space group Im-3m), black P (space group Cmce; measured enthalpies usually start from red P or else from white P, which lies higher) and orthorhombic S₈ (space group Fddd).", "Magnetism: no moments survive from a start with parallel spins.", "Band gap (BEEF-vdW): 2.39 eV, direct, at Γ."]}, "run_times": {"this_calculation": ["VASP, BEEF-vdW single point, 2 runs (16 atoms): 44 s (3×3×3 k-mesh, spin-polarised, light settings) and 64 s (54 k-points) on 32 vCPUs (AMD EPYC).", "The learned potential PET-OMat, finite-difference Hessian to precondition DFT's relaxation (16 atoms): 10 s on 4 vCPUs (AMD EPYC).", "VASP, BEEF-vdW relaxation (16 atoms, 3×3×3 k-mesh, 3 steps): 73 s on 32 vCPUs (AMD EPYC).", "VASP, BEEF-vdW single point with band energies (16 atoms, 36 k-points, bands at 45 k-points): 85 s on 32 vCPUs (AMD EPYC).", "Together these used 2.4 vCPU-hours."]}}